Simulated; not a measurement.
{"material": "Al₀.₃₁₂₅Ga₀.₆₈₇₅N/In₀.₀₆₂₅Al₀.₆₈₇₅Ga₀.₂₅N on Al₀.₇₅Ga₀.₂₅N(0001)", "family": "junctions of wurtzite nitrides and oxides", "design": {"substrate": "Al0.75Ga0.25N", "face": "0001", "first": "Al0.3125Ga0.6875N", "second": "In0.0625Al0.6875Ga0.25N"}, "junction": "Al₀.₃₁₂₅Ga₀.₆₈₇₅N/In₀.₀₆₂₅Al₀.₆₈₇₅Ga₀.₂₅N on Al₀.₇₅Ga₀.₂₅N(0001)", "substrate": "Al0.75Ga0.25N", "face": "0001", "method": "VASP. Each layer is strained to the substrate's lattice and relaxed in r²SCAN+rVV10. Its band edges are HSE06's, plus the shift that spin–orbit coupling gives the valence edge in r²SCAN. A superlattice of the two, relaxed in r²SCAN, lines them up. An alloy's conduction edge is the centre of its lowest unfolded valley.", "check_against_measurements": {"summary": "Against ten measured wurtzite junctions, all with GaN or ZnO as one side, changes in the barrier for holes were worse than predicting none. That comes from ScAlN on GaN, which missed a second-hand value (Jin et al., 2020, as quoted by Lonergan et al., 2026) by 0.79 eV. Our DFT code gives the same barrier within 0.01, and the cause is unchecked. Scandium was left out of these rules after that was seen. The other nine missed by 0.07 on average, where their measured barriers average only 0.11 and none is over 0.25, so they miss the bar too. Of four barriers for electrons, two came out at about half the measured value, and one at over twice it. Larger barriers are unchecked, and the gaps weren't scored.", "properties": {"barrier for electrons": {"bar": "missed, with only four measured junctions against the six needed, which were 0.18 eV off on barriers that average 0.33", "least_change_taken_as_resolved": "0.35 eV"}, "barrier for holes": {"bar": "missed, with an error in a change of 0.25 eV, or 0.09 without one junction with scandium, where predicting no change has 0.17 and the bar is half of that", "least_change_taken_as_resolved": "0.35 eV"}}, "failed": {"barrier for holes, counting one junction with scandium, which was then left out of the family": "an error in a change of 0.25 eV, against a bar of 0.09 and 0.17 for predicting no change"}}, "limits": "The atoms are at rest and the interfaces abrupt. Each layer is taken as coherent and uniform, whether or not it could be grown so. This method's gaps are mostly too small, by up to about 0.3 eV in cubic III–V compounds, 0.5 in cubic II–VI ones and 0.9 in ZnO, so it can close a narrow gap that is really open. On this polar face the layers' polarisation gives them fields. The barriers are the steps at the interfaces, without those. An alloy's small cell can split its top valence bands without any strain, which lifts its valence edge. The small cell also mixes the valleys, so the conduction edge can lie 0.3 eV above the cell's lowest level, and is then uncertain by about 0.1. The line-up is the mean over two cuts of the alloy's cell, of which the first is shown.", "definition": "A barrier is the step in energy that a carrier meets in passing from the first layer into the second, as the mean of the superlattice's two interfaces. For electrons it is the second layer's conduction edge less the first's, and for holes the first layer's valence edge less the second's.", "barriers_eV": {"HSE06": {"electrons": 0.223, "holes": 0.123}, "HSE06 with spin–orbit coupling": {"electrons": 0.223, "holes": 0.126}}, "alignment_as_calculated": "of type I, with both carriers in the first layer, though its smaller barrier is near enough to zero for the method's error to change the type", "fields_along_0001_in_the_superlattices_layers_MV_per_cm": [-1.3, 1.3], "first_layer": {"material": "Al0.3125Ga0.6875N", "cell": "one special quasirandom structure of 32 atoms", "unstrained_a_by_Vegards_law_A": 3.157, "mean_strain_in_plane_percent": -1.11, "strain_along_growth_axis_percent": 0.69, "mean_tensile_stress_in_plane_GPa": -5.1, "mean_bond_lengths_A": {"Al–N": 1.885, "Ga–N": 1.934}, "band_gap_eV": {"HSE06": 3.943, "HSE06 with spin–orbit coupling": 3.94}, "HSE06_valleys_above_conduction_edge_eV": {"Γ": [0.0], "U": [1.64, 1.63, 1.63], "K": [2.17], "M": [2.66, 2.65, 2.67]}, "r2SCAN_splitting_of_top_two_valence_bands_by_strain_and_the_cells_low_symmetry_eV": 0.012, "structure_before_relaxing": {"cell_A": [[6.244, 0.0, 0.0], [-3.122, 5.407, 0.0], [0.0, 0.0, 10.299]], "symbols": ["Al", "N", "Ga", "N", "Al", "N", "Ga", "N", "Al", "N", "Ga", "N", "Ga", "N", "Ga", "N", "Ga", "N", "Al", "N", "Ga", "N", "Ga", "N", "Al", "N", "Ga", "N", "Ga", "N", "Ga", "N"], "positions_A": [[0.0, 1.802, 1.287], [0.0, 1.802, 3.218], [1.561, 0.901, 3.862], [1.561, 0.901, 0.644], [0.0, 1.802, 6.437], [0.0, 1.802, 8.368], [1.561, 0.901, 9.011], [1.561, 0.901, 5.793], [-1.561, 4.506, 1.287], [-1.561, 4.506, 3.218], [0.0, 3.605, 3.862], [0.0, 3.605, 0.644], [-1.561, 4.506, 6.437], [-1.561, 4.506, 8.368], [0.0, 3.605, 9.011], [0.0, 3.605, 5.793], [3.122, 1.802, 1.287], [3.122, 1.802, 3.218], [4.683, 0.901, 3.862], [4.683, 0.901, 0.644], [3.122, 1.802, 6.437], [3.122, 1.802, 8.368], [4.683, 0.901, 9.011], [4.683, 0.901, 5.793], [1.561, 4.506, 1.287], [1.561, 4.506, 3.218], [3.122, 3.605, 3.862], [3.122, 3.605, 0.644], [1.561, 4.506, 6.437], [1.561, 4.506, 8.368], [3.122, 3.605, 9.011], [3.122, 3.605, 5.793]]}, "structure_after_relaxing": {"cell_A": [[6.244, 0.0, 0.0], [-3.122, 5.407, 0.0], [0.0, 0.0, 10.3]], "symbols": ["Al", "N", "Ga", "N", "Al", "N", "Ga", "N", "Al", "N", "Ga", "N", "Ga", "N", "Ga", "N", "Ga", "N", "Al", "N", "Ga", "N", "Ga", "N", "Al", "N", "Ga", "N", "Ga", "N", "Ga", "N"], "positions_A": [[-0.003, 1.802, 1.294], [-0.035, 1.782, 3.18], [1.551, 0.9, 3.856], [1.524, 0.885, 0.679], [-0.005, 1.801, 6.419], [-0.003, 1.805, 8.312], [1.55, 0.906, 9.024], [1.527, 0.919, 5.805], [-1.559, 4.507, 1.282], [-1.559, 4.509, 3.165], [0.0, 3.602, 3.844], [0.002, 3.601, 0.703], [-1.556, 4.505, 6.44], [-1.558, 4.504, 8.383], [0.002, 3.595, 9.038], [0.001, 3.566, 5.795], [3.124, 1.798, 1.299], [3.155, 1.78, 3.244], [4.692, 0.899, 3.848], [4.72, 0.882, 0.674], [3.13, 1.798, 6.428], [3.124, 1.802, 8.378], [4.693, 0.904, 9.026], [4.721, 0.92, 5.746], [1.559, 4.51, 1.293], [1.557, 4.548, 3.186], [3.121, 3.613, 3.845], [3.119, 3.643, 0.69], [1.559, 4.513, 6.429], [1.558, 4.506, 8.373], [3.119, 3.607, 9.039], [3.123, 3.608, 5.784]]}}, "second_layer": {"material": "In0.0625Al0.6875Ga0.25N", "cell": "one special quasirandom structure of 32 atoms", "unstrained_a_by_Vegards_law_A": 3.149, "mean_strain_in_plane_percent": -0.86, "strain_along_growth_axis_percent": 0.7, "mean_tensile_stress_in_plane_GPa": -3.8, "mean_bond_lengths_A": {"Al–N": 1.889, "Ga–N": 1.942, "In–N": 2.08}, "band_gap_eV": {"HSE06": 4.289, "HSE06 with spin–orbit coupling": 4.289}, "HSE06_valleys_above_conduction_edge_eV": {"Γ": [0.0], "U": [1.35, 1.39, 1.35], "K": [1.66], "M": [2.24, 2.29, 2.23]}, "r2SCAN_splitting_of_top_two_valence_bands_by_strain_and_the_cells_low_symmetry_eV": 0.17, "structure_before_relaxing": {"cell_A": [[6.244, 0.0, 0.0], [-3.122, 5.407, 0.0], [0.0, 0.0, 10.191]], "symbols": ["In", "N", "Al", "N", "Al", "N", "Ga", "N", "Al", "N", "Ga", "N", "Al", "N", "Al", "N", "Ga", "N", "Al", "N", "Al", "N", "Al", "N", "Al", "N", "Ga", "N", "Al", "N", "Al", "N"], "positions_A": [[0.0, 1.802, 1.274], [0.0, 1.802, 3.185], [1.561, 0.901, 3.821], [1.561, 0.901, 0.637], [0.0, 1.802, 6.369], [0.0, 1.802, 8.28], [1.561, 0.901, 8.917], [1.561, 0.901, 5.732], [-1.561, 4.506, 1.274], [-1.561, 4.506, 3.185], [0.0, 3.605, 3.821], [0.0, 3.605, 0.637], [-1.561, 4.506, 6.369], [-1.561, 4.506, 8.28], [0.0, 3.605, 8.917], [0.0, 3.605, 5.732], [3.122, 1.802, 1.274], [3.122, 1.802, 3.185], [4.683, 0.901, 3.821], [4.683, 0.901, 0.637], [3.122, 1.802, 6.369], [3.122, 1.802, 8.28], [4.683, 0.901, 8.917], [4.683, 0.901, 5.732], [1.561, 4.506, 1.274], [1.561, 4.506, 3.185], [3.122, 3.605, 3.821], [3.122, 3.605, 0.637], [1.561, 4.506, 6.369], [1.561, 4.506, 8.28], [3.122, 3.605, 8.917], [3.122, 3.605, 5.732]]}, "structure_after_relaxing": {"cell_A": [[6.244, 0.0, 0.0], [-3.122, 5.407, 0.0], [0.0, 0.0, 10.209]], "symbols": ["In", "N", "Al", "N", "Al", "N", "Ga", "N", "Al", "N", "Ga", "N", "Al", "N", "Al", "N", "Ga", "N", "Al", "N", "Al", "N", "Al", "N", "Al", "N", "Ga", "N", "Al", "N", "Al", "N"], "positions_A": [[-0.011, 1.805, 1.312], [-0.0, 1.764, 3.424], [1.578, 0.886, 3.887], [1.649, 0.815, 0.591], [-0.002, 1.796, 6.366], [-0.034, 1.823, 8.276], [1.574, 0.895, 8.877], [1.572, 0.889, 5.786], [-1.551, 4.505, 1.241], [-1.556, 4.549, 3.156], [0.003, 3.637, 3.879], [-0.002, 3.738, 0.558], [-1.567, 4.502, 6.391], [-1.571, 4.461, 8.268], [0.0, 3.621, 8.88], [0.003, 3.617, 5.828], [3.13, 1.793, 1.265], [3.125, 1.76, 3.243], [4.668, 0.884, 3.889], [4.594, 0.814, 0.527], [3.124, 1.805, 6.377], [3.156, 1.836, 8.262], [4.671, 0.893, 8.868], [4.672, 0.886, 5.782], [1.549, 4.514, 1.225], [1.557, 4.554, 3.144], [3.12, 3.616, 3.825], [3.122, 3.642, 0.624], [1.567, 4.504, 6.4], [1.57, 4.5, 8.286], [3.121, 3.607, 8.912], [3.12, 3.609, 5.786]]}}, "superlattice_before_relaxing": {"cell_A": [[6.244, 0.0, 0.0], [-3.122, 5.407, 0.0], [0.0, 0.0, 30.764]], "symbols": ["Al", "N", "Ga", "N", "Al", "N", "Ga", "N", "Al", "N", "Ga", "N", "Ga", "N", "Ga", "N", "Ga", "N", "Al", "N", "Ga", "N", "Ga", "N", "Al", "N", "Ga", "N", "Ga", "N", "Ga", "N", "Al", "N", "Ga", "N", "Al", "N", "Ga", "N", "Ga", "N", "Al", "N", "Al", "N", "Ga", "N", "In", "N", "Al", "N", "Al", "N", "Ga", "N", "Al", "N", "Ga", "N", "Al", "N", "Al", "N", "Ga", "N", "Al", "N", "Al", "N", "Al", "N", "Al", "N", "Ga", "N", "Al", "N", "Al", "N", "In", "N", "Al", "N", "Al", "N", "Ga", "N", "Ga", "N", "Al", "N", "Al", "N", "Ga", "N"], "positions_A": [[-0.003, 1.802, 1.294], [-0.035, 1.782, 3.18], [1.551, 0.9, 3.856], [1.524, 0.885, 0.679], [-0.005, 1.801, 6.419], [-0.003, 1.805, 8.312], [1.55, 0.906, 9.024], [1.527, 0.919, 5.805], [-1.559, 4.507, 1.282], [-1.559, 4.509, 3.165], [0.0, 3.602, 3.844], [0.002, 3.601, 0.703], [-1.556, 4.505, 6.44], [-1.558, 4.504, 8.383], [0.002, 3.595, 9.038], [0.001, 3.566, 5.795], [3.124, 1.798, 1.299], [3.155, 1.78, 3.244], [4.692, 0.899, 3.848], [4.72, 0.882, 0.674], [3.13, 1.798, 6.428], [3.124, 1.802, 8.378], [4.693, 0.904, 9.026], [4.721, 0.92, 5.746], [1.559, 4.51, 1.293], [1.557, 4.548, 3.186], [3.121, 3.613, 3.845], [3.119, 3.643, 0.69], [1.559, 4.513, 6.429], [1.558, 4.506, 8.373], [3.119, 3.607, 9.039], [3.123, 3.608, 5.784], [-0.003, 1.802, 11.594], [-0.035, 1.782, 13.481], [1.551, 0.9, 14.156], [1.524, 0.885, 10.979], [-1.559, 4.507, 11.582], [-1.559, 4.509, 13.465], [0.0, 3.602, 14.144], [0.002, 3.601, 11.003], [3.124, 1.798, 11.599], [3.155, 1.78, 13.545], [4.692, 0.899, 14.148], [4.72, 0.882, 10.974], [1.559, 4.51, 11.593], [1.557, 4.548, 13.486], [3.121, 3.613, 14.145], [3.119, 3.643, 10.991], [-0.011, 1.805, 16.763], [-0.0, 1.764, 18.874], [1.578, 0.886, 19.338], [1.649, 0.815, 16.041], [-0.002, 1.796, 21.817], [-0.034, 1.823, 23.726], [1.574, 0.895, 24.327], [1.572, 0.889, 21.237], [-1.551, 4.505, 16.691], [-1.556, 4.549, 18.606], [0.003, 3.637, 19.329], [-0.002, 3.738, 16.008], [-1.567, 4.502, 21.841], [-1.571, 4.461, 23.718], [0.0, 3.621, 24.33], [0.003, 3.617, 21.279], [3.13, 1.793, 16.715], [3.125, 1.76, 18.694], [4.668, 0.884, 19.34], [4.594, 0.814, 15.977], [3.124, 1.805, 21.827], [3.156, 1.836, 23.712], [4.671, 0.893, 24.318], [4.672, 0.886, 21.233], [1.549, 4.514, 16.675], [1.557, 4.554, 18.594], [3.12, 3.616, 19.275], [3.122, 3.642, 16.074], [1.567, 4.504, 21.85], [1.57, 4.5, 23.736], [3.121, 3.607, 24.362], [3.12, 3.609, 21.237], [-0.011, 1.805, 26.972], [-0.0, 1.764, 29.083], [1.578, 0.886, 29.547], [1.649, 0.815, 26.25], [-1.551, 4.505, 26.9], [-1.556, 4.549, 28.815], [0.003, 3.637, 29.538], [-0.002, 3.738, 26.217], [3.13, 1.793, 26.924], [3.125, 1.76, 28.903], [4.668, 0.884, 29.549], [4.594, 0.814, 26.186], [1.549, 4.514, 26.884], [1.557, 4.554, 28.803], [3.12, 3.616, 29.484], [3.122, 3.642, 26.283]]}, "superlattice_after_relaxing": {"cell_A": [[6.244, 0.0, 0.0], [-3.122, 5.407, 0.0], [0.0, 0.0, 30.764]], "symbols": ["Al", "N", "Ga", "N", "Al", "N", "Ga", "N", "Al", "N", "Ga", "N", "Ga", "N", "Ga", "N", "Ga", "N", "Al", "N", "Ga", "N", "Ga", "N", "Al", "N", "Ga", "N", "Ga", "N", "Ga", "N", "Al", "N", "Ga", "N", "Al", "N", "Ga", "N", "Ga", "N", "Al", "N", "Al", "N", "Ga", "N", "In", "N", "Al", "N", "Al", "N", "Ga", "N", "Al", "N", "Ga", "N", "Al", "N", "Al", "N", "Ga", "N", "Al", "N", "Al", "N", "Al", "N", "Al", "N", "Ga", "N", "Al", "N", "Al", "N", "In", "N", "Al", "N", "Al", "N", "Ga", "N", "Ga", "N", "Al", "N", "Al", "N", "Ga", "N"], "positions_A": [[-0.002, 1.785, 1.26], [-0.036, 1.774, 3.158], [1.549, 0.898, 3.845], [1.541, 0.865, 0.661], [-0.005, 1.8, 6.411], [-0.004, 1.807, 8.303], [1.549, 0.911, 9.015], [1.525, 0.92, 5.795], [-1.56, 4.503, 1.295], [-1.561, 4.504, 3.171], [-0.0, 3.592, 3.831], [0.004, 3.61, 0.732], [-1.555, 4.506, 6.428], [-1.557, 4.509, 8.372], [0.001, 3.597, 9.022], [0.001, 3.563, 5.784], [3.126, 1.79, 1.296], [3.156, 1.776, 3.24], [4.694, 0.897, 3.839], [4.706, 0.86, 0.656], [3.13, 1.795, 6.415], [3.123, 1.802, 8.367], [4.693, 0.908, 9.017], [4.723, 0.921, 5.736], [1.561, 4.506, 1.308], [1.56, 4.543, 3.193], [3.121, 3.607, 3.843], [3.12, 3.642, 0.688], [1.557, 4.514, 6.414], [1.555, 4.512, 8.359], [3.118, 3.61, 9.015], [3.124, 3.607, 5.781], [-0.004, 1.809, 11.592], [-0.037, 1.791, 13.491], [1.566, 0.892, 14.113], [1.521, 0.893, 10.973], [-1.564, 4.508, 11.555], [-1.57, 4.503, 13.433], [-0.002, 3.628, 14.123], [0.001, 3.604, 10.989], [3.123, 1.813, 11.578], [3.154, 1.8, 13.519], [4.674, 0.892, 14.109], [4.72, 0.889, 10.967], [1.561, 4.511, 11.567], [1.565, 4.544, 13.454], [3.118, 3.621, 14.152], [3.117, 3.65, 10.962], [-0.011, 1.796, 16.778], [-0.0, 1.766, 18.888], [1.578, 0.891, 19.358], [1.645, 0.81, 16.038], [-0.002, 1.798, 21.833], [-0.033, 1.824, 23.737], [1.575, 0.895, 24.34], [1.573, 0.892, 21.251], [-1.553, 4.513, 16.724], [-1.557, 4.555, 18.63], [0.003, 3.639, 19.346], [-0.002, 3.742, 16.068], [-1.566, 4.504, 21.854], [-1.571, 4.461, 23.727], [0.001, 3.622, 24.338], [0.003, 3.618, 21.292], [3.128, 1.784, 16.722], [3.125, 1.759, 18.704], [4.668, 0.89, 19.359], [4.597, 0.808, 15.977], [3.125, 1.807, 21.842], [3.157, 1.836, 23.722], [4.671, 0.893, 24.327], [4.672, 0.889, 21.247], [1.55, 4.521, 16.71], [1.557, 4.56, 18.62], [3.12, 3.616, 19.291], [3.121, 3.645, 16.133], [1.567, 4.506, 21.862], [1.571, 4.5, 23.744], [3.122, 3.607, 24.37], [3.12, 3.61, 21.249], [-0.01, 1.806, 26.969], [0.001, 1.764, 29.075], [1.576, 0.882, 29.539], [1.65, 0.812, 26.258], [-1.549, 4.502, 26.906], [-1.555, 4.543, 28.816], [0.005, 3.633, 29.544], [-0.001, 3.739, 26.219], [3.132, 1.792, 26.93], [3.127, 1.759, 28.907], [4.672, 0.88, 29.54], [4.595, 0.812, 26.19], [1.55, 4.511, 26.889], [1.558, 4.548, 28.803], [3.121, 3.615, 29.489], [3.123, 3.64, 26.286]]}, "run_times": ["r²SCAN+rVV10 relaxation of a strained layer in VASP, 2 runs (32 atoms): 1,180 to 1,262 s each on 16 vCPUs (AMD EPYC).", "r²SCAN and HSE06 levels of a strained layer in VASP, 2 runs (32 atoms): 901 to 2,921 s each on 16 vCPUs (AMD EPYC, Intel Xeon).", "r²SCAN levels of a strained layer, without and with spin–orbit coupling, in VASP, 2 runs (32 atoms): 768 to 829 s each on 16 vCPUs (AMD EPYC).", "r²SCAN relaxation of the superlattice in VASP, 2 runs (96 atoms): 1,160 to 2,278 s each on 60 vCPUs (AMD EPYC, Intel Xeon)."]}